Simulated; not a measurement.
{"formula": "PuTc4As2", "space_group": "Cmmm", "property": "orbital make-up of the electronic states", "method": {"name": "r²SCAN, with Löwdin's projections of the states", "program": "our DFT code", "known_error": "In our tests on 61 crystals, our DFT code and VASP agreed within 0.05 eV on a centre and 1 point on a share nine times in ten, but another choice of orbitals often changes a share by 10 to 60% of itself, and typically moves a centre by 0.1 eV, or by 0.3 for an early metal's d and 0.7 for a metal's p."}, "notes": ["Our DFT code projects the states on free atoms' orbitals, made orthogonal by Löwdin's method, and our own script averages over energy, so counts and shares are approximate.", "A shell's centre is the mean energy of the middle 80% of its filled states, over all its element's atoms, and its marks are the means around their 10% and 90% points. Its count includes its share of the bonds, so a formally empty shell has one too.", "Energies are from the Fermi level, and states are counted down to −12 eV, or −17 for Pu 6d, As 4s and As 4p. A shell may have gaps between its marks, so its centre is a mean and needn't be a level. Weight in a distant band can pull a mark far out, and the centre too.", "In reality the 5f states of Pu are much changed by spin–orbit coupling and by correlation, which are left out, so their figures are only a rough guide.", "Densities of states are of both spins, and are converged to about 5%, except beside narrow peaks and in dips. Those at the Fermi level are averaged over about 0.1 eV, so beside a steep edge they take in its tail.", "The rest of the states lies in shells that aren't named, such as most elements' outer s, or in no orbital, as between the atoms. Most metals' empty p shells aren't projected on, so their neighbours' counts and shares take in part of that weight.", "The d shell of Pu is wide enough to take in part of the neighbours' states, so its weight in the filled states and at the Fermi level can be too high.", "The remaining notes are on the crystal's structure and ground state.", "A partly filled 5f shell has several states in r²SCAN, and a calculation can end in one that is up to 0.1 eV per atom above the lowest, with another gap and another ranking of the magnetic orders. In our tests, r²SCAN's volumes for metals with moments on plutonium ran from 6% too small to 10% too large.", "The ground state's moments on plutonium are the spins alone, without the orbital moments that spin–orbit coupling brings. The real moments on plutonium, and their order, may be quite different, and in many such metals they vanish.", "DFT can miss strong correlation in the 5f bands of plutonium, so the real states at the Fermi level may be quite different.", "r²SCAN can give a metal moments that are too large, or that the real one lacks, and can choose the wrong order."], "structure": {"cell": {"a": 4.119, "b": 14.286, "c": 4.044}, "sites": [["Pu", "2a", 0, 0, 0], ["Tc", "4i", 0, 0.3022, 0], ["Tc", "4j", 0, 0.1894, 0.5], ["As", "4j", 0, 0.4096, 0.5]], "relaxed_in": "r²SCAN", "starting_structure": "a calculated one from the Alexandria database"}, "values": {"filled_shells": {"Pu 6d": {"electrons_per_atom": 2.4, "centre_eV": null, "lower_mark_eV": null, "upper_mark_eV": -0.7}, "Pu 5f": {"electrons_per_atom": 5.4, "centre_eV": -1.03, "lower_mark_eV": -2.0, "upper_mark_eV": -0.3}, "Tc 4d": {"electrons_per_atom": 6.1, "centre_eV": -2.62, "lower_mark_eV": -5.0, "upper_mark_eV": -0.7}, "As 4s": {"electrons_per_atom": 1.4, "centre_eV": -12.19, "lower_mark_eV": -13.3, "upper_mark_eV": -7.8}, "As 4p": {"electrons_per_atom": 3.4, "centre_eV": -4.45, "lower_mark_eV": -6.4, "upper_mark_eV": -1.7}}, "states_at_the_fermi_level_per_eV_per_atom": 0.26, "mean_states_per_eV_per_atom_in_ranges_from_the_fermi_level": {"−1.5 to 0 eV": 1.21, "−0.3 to 0 eV": 0.81, "0 to 0.3 eV": 0.25, "0 to 1.5 eV": 0.65}, "shares_at_the_fermi_level_percent": {"Tc 4d": 58, "Pu 5f": 26, "Pu 6d": 7, "As 4p": 4, "the rest": 5}, "states_at_the_fermi_level_per_eV_per_atom_of_its_element": {"Pu 6d": 0.12, "Pu 5f": 0.47, "Tc 4d": 0.27, "As 4s": 0.004, "As 4p": 0.034}}, "ground_state": {"method": "r²SCAN", "program": "our DFT code", "energy_above_hull_meV_per_atom": 0, "magnetic_order": "antiferromagnetic"}, "notes_on_the_results": {"notes": ["Part of Pu 6d lies far down, among the s bands, which pull its lower mark down to −11.2 eV, and can pull its centre too, which comes out at −3.62 eV, so neither is given as a value.", "Within 1.5 eV of the Fermi level the density of states, per eV and atom and averaged over about 0.1 eV, is highest (1.67) at the lower end of that range. Within 1.5 eV of the Fermi level it is lowest (0.20) at +0.10 eV."]}, "run_times": {"this_property": ["Our DFT code, r²SCAN single point with density of states (14 atoms, 245 k-points, 1,296-point k-mesh for the density of states, spin-polarised): 17 min on 16 vCPUs (Intel Xeon)."]}}